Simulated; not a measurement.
{"formula": "Sr2MgBiSb", "space_group": "Cmc2_1", "property": "effective masses", "method": {"name": "r²SCAN+rVV10 without spin–orbit coupling or phonons, as the bare bands' conductivity masses, averaged over each edge's carriers at 300 K", "program": "The DFT code and BoltzTraP2 26.3.1", "known_error": "Without spin–orbit coupling, masses in compounds of Tl, Pb, Bi, Po or At can be far off, and in our tests on two lead chalcogenides were about four times the measured ones or more."}, "notes": ["A carrier's mass is the harmonic mean over directions.", "The distance to the next band is the least at one k-point, among the states within 0.1 eV of the edge.", "Spin–orbit coupling on its heavy atoms can change the masses markedly.", "Coordinates of k are in the reciprocal axes of the conventional cell.", "The remaining notes are on the crystal's structure and ground state.", "Without spin–orbit coupling, the gap in r²SCAN+rVV10 of a compound of Pb, Bi or Po can be far wider than the real one, as it is in PbTe and Bi₂Te₃.", "With spin–orbit coupling a gap in r²SCAN+rVV10 is usually too narrow, so it needn't be nearer the real one than the gap without."], "structure": {"cell": {"a": 4.802, "b": 17.878, "c": 8.069}, "sites": [["Sr", "4a", 0, 0.0297, 0], ["Sr", "4a", 0, 0.2056, 0.3367], ["Mg", "4a", 0, 0.4046, 0.1571], ["Bi", "4a", 0, 0.4336, 0.7879], ["Sb", "4a", 0, 0.1708, 0.7431]], "relaxed_in": "r²SCAN+rVV10", "starting_structure": "a calculated one from the Open Quantum Materials Database"}, "values": {"electron_mass_mₑ": 0.31, "electron_masses_by_direction_mₑ": {"along a": 0.14, "along c": 0.73, "along b": 0.81}, "electron_density_of_states_mass_mₑ": 0.42, "effective_density_of_conduction_states_at_300_K_per_cm3": 6.9e+18, "conduction_bottom_at": "zone-boundary point k = (0, 1, 0)", "distance_to_the_next_conduction_band_eV": 0.83, "hole_mass_mₑ": 0.65, "hole_masses_by_direction_mₑ": {"along a": 0.56, "along c": 0.64, "along b": 0.78}, "hole_density_of_states_mass_mₑ": 1.3, "effective_density_of_valence_states_at_300_K_per_cm3": 3.6e+19, "valence_top_at": "near k = (0.03, 0.13, 0)", "distance_to_the_next_valence_band_eV": 0.0}, "ground_state": {"method": "r²SCAN+rVV10", "program": "dft", "energy_above_hull_meV_per_atom": 1, "magnetic_order": "none"}, "run_times": {"this_property": ["r²SCAN+rVV10 single point with band energies, 2 runs (10 atoms, 36 k-points): 16 s (bands at 1 k-point) and 27 s (bands at 37 k-points) on 4 vCPUs (AMD EPYC).", "r²SCAN+rVV10 single point with band energies, 5 runs (10 atoms, 36 k-points): from 15 s (bands at 252 k-points) to 29 s (bands at 320 k-points) on 16 vCPUs (AMD EPYC), summing to 1.9 min.", "BoltzTraP2, band interpolation and Boltzmann transport (10 atoms, 6 bands, 618 irreducible k-points): 17 s on 4 vCPUs (AMD EPYC).", "Together these used 34 vCPU-minutes."]}}